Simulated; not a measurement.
{"formula": "Cs2HgZrSe4", "space_group": "Fddd", "property": "relaxed structure and formation energy", "method": {"name": "r²SCAN+rVV10", "program": "dft"}, "notes": ["A learned potential took the relaxation's first steps, and DFT finished it. No distortion of lower symmetry was looked for, except any that an order of spins or orbitals brings, so the crystal may be unstable against one.", "The values with spin–orbit coupling rest on a further run, with no atom moved. All the others leave it out.", "The hull is built from a list of measured and predicted phases of these elements, in the same method. Most of those were relaxed by a learned potential and then loosely by DFT, which in a few left the potential's cell as it was.", "In our tests the cohesive energies of 22 transition metals missed by 0.4 eV per atom on average, and a compound carries its elements' errors in proportion.", "Our list of phases has no other structure of this formula, so none was compared.", "The gap in r²SCAN+rVV10 is typically 20 to 30% too narrow, by our tests."], "values": {"formation_energy_eV_per_atom": -1.262, "energy_above_hull_meV_per_atom": 37, "cohesive_energy_eV_per_atom": 3.65, "band_gap_eV": 2.42, "gap_is_direct": false, "least_direct_gap_eV": 2.48, "density_g_per_cm3": 4.99, "volume_Å3_per_atom": 36.3, "magnetic_order": "none", "formation_energy_with_spin_orbit_eV_per_atom": -1.269, "band_gap_with_spin_orbit_eV": 2.39, "least_direct_gap_with_spin_orbit_eV": 2.48, "dimensions_of_bonding": 3, "is_polar": false, "nearest_neighbours_Å": {"Zr–Se": 2.54, "Hg–Se": 2.68, "Cs–Se": 3.72}, "neighbours": {"Cs": "8 Se at 3.72 to 3.91 Å", "Hg": "4 Se at 2.68 Å and 2 Zr at 3.14 Å [HgSe₄ tetrahedron, angles 102 to 114°]", "Zr": "4 Se at 2.54 Å and 2 Hg at 3.14 Å [ZrSe₄ tetrahedron]", "Se": "1 Zr at 2.54 Å, 1 Hg at 2.68 Å (Zr–Se–Hg 74°) and 4 Cs at 3.72 to 3.91 Å"}, "lowest_mixture_of_other_formulas": [{"formula": "Cs2ZrSe3", "space_group": "Cmcm", "share_of_atoms": 0.5, "formation_energy_eV_per_atom": -1.641, "structure_is_from": "the Materials Project"}, {"formula": "Cs2Hg3Se4", "space_group": "Ibam", "share_of_atoms": 0.375, "formation_energy_eV_per_atom": -0.754, "structure_is_from": "the Materials Project"}, {"formula": "ZrSe2", "space_group": "P-3m1", "share_of_atoms": 0.125, "formation_energy_eV_per_atom": -1.57, "structure_is_from": "the Materials Project"}], "energy_above_that_mixture_meV_per_atom": 37}, "structure": {"origin_choice": 2, "cell": {"a": 6.289, "b": 14.497, "c": 25.484}, "sites": [["Cs", "16g", 0.125, 0.125, 0.4448], ["Hg", "8a", 0.125, 0.125, 0.125], ["Zr", "8b", 0.125, 0.125, 0.625], ["Se", "32h", 0.1068, 0.2722, 0.9319]], "relaxed_in": "r²SCAN+rVV10", "before_relaxation": {"source": "a calculated one from the Alexandria database", "space_group": "Fddd", "origin_choice": 2, "cell": {"a": 6.373, "b": 15.124, "c": 26.175}, "sites": [["Cs", "16g", 0.125, 0.125, 0.4451], ["Hg", "8a", 0.125, 0.125, 0.125], ["Zr", "8b", 0.125, 0.125, 0.625], ["Se", "32h", 0.1045, 0.275, 0.9307]]}}, "notes_on_the_results": {"notes": ["Through its 4 Se, Hg shares edges with 2 Zr. Through its 4 Se, Zr shares edges with 2 Hg. That count leaves out Cs.", "The formation energy is relative to bcc Cs, solid Hg, ω-Zr (lower in r²SCAN+rVV10 than its usual form) and trigonal Se.", "No moments survive from a start with parallel spins.", "The band gap is indirect, from a point near k = (0.51, 0.02, 0.42) to Γ. The least direct gap lies at Γ. Here k is in the reciprocal axes of the conventional cell."], "on_the_method": {"known_error": "On compounds with a large volume per atom in our tests, it missed measured formation enthalpies by 0.06 eV per atom and volumes by 1.7% on average. Its competing phases and elements may have used any of our builds. Put on one zero, their energies agreed within 0.13 meV per atom in nine of ten, but about one magnetic run in fifty ended in another state."}}, "run_times": {"relaxation_and_ground_state": ["The learned potential PET-MAD, first guess at the structure, which DFT may not use (16 atoms): 8 s on 4 vCPUs (AMD EPYC).", "r²SCAN+rVV10 single point, 2 runs (16 atoms): 22 s (15 k-points) and 35 s (20 k-points, spin-polarised) on 4 vCPUs (Intel Xeon).", "r²SCAN+rVV10 relaxation, 2 runs (16 atoms): 17 s (80 k-points, 2 steps) and 19 s (20 k-points, 7 steps) on 16 vCPUs (Intel Xeon).", "r²SCAN+rVV10 single point with band energies, 3 runs (16 atoms, 20 k-points): from 14 s (bands at 33 k-points) to 22 s (bands at 24 k-points) on 16 vCPUs (Intel Xeon), summing to 51 s.", "r²SCAN+rVV10+SOC single point with band energies (16 atoms, 15 k-points, bands at 8 k-points): 35 s on 16 vCPUs (Intel Xeon).", "Together these used 37 vCPU-minutes."]}}